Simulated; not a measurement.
{"formula": "La2MnScS6", "space_group": "P2_1/c", "property": "relaxed structure and formation energy", "method": {"name": "r²SCAN", "program": "dft", "known_error": "On compounds other than oxides and halides in our tests, it missed measured formation enthalpies by 0.06 eV per atom and volumes by 1.6% on average. Its competing phases and elements may have used any of our builds. Put on one zero, their energies agreed within 0.13 meV per atom in nine of ten, but about one magnetic run in fifty ended in another state."}, "notes": ["A learned potential took the relaxation's first steps, and DFT finished it. No distortion of lower symmetry was looked for, except any that an order of spins or orbitals brings, so the crystal may be unstable against one.", "The hull is built from a list of measured and predicted phases of these elements, in the same method. Most of those were relaxed by a learned potential and then loosely by DFT, which in a few left the potential's cell as it was.", "In our tests the cohesive energies of 22 transition metals missed by 0.4 eV per atom on average, and a compound carries its elements' errors in proportion.", "A label such as S1 counts that element's sites, in the structure's order.", "Our list of phases has no other structure of this formula, so none was compared.", "Its gap is called direct or indirect in the zone of the magnetic cell, which is twice as large as the crystal's primitive cell and folds its bands.", "r²SCAN can choose the wrong magnetic order, or give one to a crystal that really has none."], "caution": "Some of these results are doubtful; see the notes after them.", "values": {"formation_energy_eV_per_atom": -2.037, "energy_above_hull_meV_per_atom": 28, "cohesive_energy_eV_per_atom": 5.32, "band_gap_eV": 0.2, "gap_is_direct": false, "least_direct_gap_eV": 0.43, "density_g_per_cm3": 4.31, "volume_Å3_per_atom": 21.97, "magnetic_order": "antiferromagnetic", "kind_of_order_is_decided_in_this_method": true, "net_moment_μB_per_formula_unit": 0.0, "dimensions_of_bonding": 3, "is_polar": false, "nearest_neighbours_Å": {"Mn–S": 2.35, "Sc–S": 2.5, "La–S": 2.9}, "neighbours": {"La": "8 S at 2.90 to 3.23 Å [1 more S at 3.83 Å]", "Mn": "6 S (2 at 2.35, 2 at 2.44 and 2 at 2.63 Å) [MnS₆ octahedron, uneven bonds, angles 87 to 93°]", "Sc": "6 S (2 at 2.50, 2 at 2.54 and 2 at 2.67 Å) [ScS₆ octahedron]", "S1": "1 Sc at 2.50 Å, 1 Mn at 2.63 Å and 3 La (1 at 2.90, 1 at 3.03 and 1 at 3.21 Å)", "S2": "1 Mn at 2.44 Å, 1 Sc at 2.67 Å and 3 La (1 at 2.95, 1 at 3.03 and 1 at 3.23 Å)", "S3": "1 Mn at 2.35 Å, 1 Sc at 2.54 Å (Mn–S–Sc 145°) and 2 La at 2.90 Å"}, "shortest_distances_of_other_pairs_Å": {"La–Mn": 3.72, "La–Sc": 3.74}, "lowest_mixture_of_other_formulas": [{"formula": "LaScS3", "space_group": "Pnma", "share_of_atoms": 0.5, "formation_energy_eV_per_atom": -2.393, "structure_is_from": "the Materials Project"}, {"formula": "LaS2", "space_group": "Pnma", "share_of_atoms": 0.3, "formation_energy_eV_per_atom": -2.15, "structure_is_from": "the Materials Project"}, {"formula": "MnS", "space_group": "F-43m", "share_of_atoms": 0.2, "formation_energy_eV_per_atom": -1.12, "structure_is_from": "the Materials Project"}], "energy_above_that_mixture_meV_per_atom": 28}, "structure": {"cell": {"a": 6.485, "b": 7.255, "c": 11.347, "beta": 124.62}, "sites": [["La", "4e", 0.2132, 0.1002, 0.7482], ["Mn", "2a", 0, 0, 0], ["Sc", "2d", 0.5, 0, 0.5], ["S", "4e", 0.1282, 0.1833, 0.4455], ["S", "4e", 0.2601, 0.68, 0.4502], ["S", "4e", 0.3486, 0.0219, 0.2393]], "relaxed_in": "r²SCAN", "before_relaxation": {"source": "a calculated one from the Alexandria database", "space_group": "P2_1/c", "cell": {"a": 6.478, "b": 7.248, "c": 11.318, "beta": 124.49}, "sites": [["La", "4e", 0.2114, 0.1016, 0.7477], ["Mn", "2a", 0, 0, 0], ["Sc", "2d", 0.5, 0, 0.5], ["S", "4e", 0.1269, 0.1841, 0.4453], ["S", "4e", 0.2595, 0.6793, 0.4499], ["S", "4e", 0.3485, 0.0211, 0.2387]]}}, "notes_on_the_results": {"notes": ["Through its 8 S, La shares faces with 1 Mn and 1 Sc, edges with 4 La, 2 Mn and 2 Sc, and corners with 6 La, 1 Mn and 1 Sc. Through its 6 S, Mn shares faces with 2 La, edges with 4 La, and corners with 2 La and 6 Sc. Through its 6 S, Sc shares faces with 2 La, edges with 4 La, and corners with 2 La and 6 Mn.", "The formation energy is relative to double hcp La, antiferromagnetic δ-Mn (lower in r²SCAN than its usual form), hcp Sc (ferromagnetic in r²SCAN, unlike the real metal; the moments lower that metal by about 40 meV per Sc atom) and orthorhombic S₈.", "The MnS in the mixture lies 45 meV per atom below its usual form, which is in space group Fm-3m (COD 9008675).", "Calculated moments can open a gap as narrow as this crystal's in one that is really a metal, as r²SCAN's do in TaSe₂, though a real gap may also be wider."]}, "run_times": {"relaxation_and_ground_state": ["The learned potential PET-OMat, first guess at the structure, which DFT may not use (20 atoms): 12 s on 4 vCPUs (AMD EPYC).", "r²SCAN single point (20 atoms, 24 k-points, spin-polarised): 34 s on 4 vCPUs (AMD EPYC).", "r²SCAN single point, 13 runs (spin-polarised): from 15 s (20 atoms, 120 k-points, light settings) to 79 s (40 atoms, 48 k-points, light settings) on 16 vCPUs (AMD EPYC), summing to 9.1 min.", "r²SCAN relaxation, 2 runs (20 atoms, spin-polarised): 23 s (96 k-points, 2 steps) and 29 s (48 k-points, 6 steps) on 16 vCPUs (AMD EPYC).", "r²SCAN single point with band energies, 2 runs (40 atoms, 112 k-points, spin-polarised): 3.5 min (bands at 105 k-points) and 3.6 min (bands at 81 k-points) on 16 vCPUs (AMD EPYC).", "Together these used 4.6 vCPU-hours."]}}